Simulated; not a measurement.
{"material": "amorphous SiO₂/largely crystalline HfO₂ with an oxide layer of 50% Ba and 50% Ca", "family": "dipole layers between amorphous silica and largely crystalline hafnia", "design": {"dopant": "Ca", "codopant": "Ba", "share": 50}, "added_cations_1e14_per_cm2": {"Ba": 3.63, "Ca": 3.63}, "method": "Learned potentials made this structure. NEP89 quenched the two films, and PET-MAD relaxed them, and then, with every mass set to 25 u, melted the middle of the stack at 5000 K, held it at 3200 K for 4.5 ps, cooled it to 1400 K in 9 ps and then to 100 K, and relaxed it. r²SCAN at 500 eV (PAW, Γ point, dipole correction) then relaxed it for up to 12 steps, towards 0.12 eV/Å. Atoms tagged 0 stayed where the potentials put them, and those tagged 2 moved as one body. The undoped stacks' and crystalline oxides' values were calculated beforehand in the DFT code, with the same PAW files. A threshold shift is the vacuum step of a blank, which is the same stack with a layer of HfO₂, less this stack's.", "check_against_measurements": "This method missed its check: for six elements, differences between mean shifts were 0.32 V off, where 0.25 was allowed and predicting no change gives 0.44. That supports a large change's direction, and not its size. The other quantities are unchecked. No measured shift was compared for Ba. No measured shift was compared for Ca.", "limits": "There is no silicon channel, gate metal or fixed charge, and the layer was put at the interface by hand. The potentials have no explicit long-range electrostatics. PET-MAD's energies favour large dipoles more than r²SCAN's do, so it probably exaggerates differences between layers. The slab's free faces can set its gap. The melt's height is fixed by an assumed volume for each oxide, which the added thickness mostly repeats.", "note": "This is one small glass. Its step scatters from glass to glass by 0.6 to 1.2 V, depending on the layer, so only the mean of many is a prediction. A state's shares are as the DFT code divides it among the atoms, and another division would give other shares.", "zero_of_the_shifts": "The blank only adds HfO₂ to HfO₂, which should shift nothing, yet its vacuum step lies 0.26 ± 0.05 V from that of the stack with no layer, for an unknown cause. So the zero of these shifts is unsure by about that much, and those from the blank were mostly more negative than the measured ones.", "threshold_shift_of_all_cells_V": {"mean": -1.093, "standard_error": 0.077, "cells": 128, "mean_from_the_stack_with_no_layer": -0.828}, "r2SCAN": {"vacuum_step_hafnia_less_silica_eV": -0.59, "slab_gap_eV": 4.157, "highest_filled_state_shares": {"O": 0.92, "Si": 0.0, "Hf": 0.03, "Ca": 0.01, "Ba": 0.04}, "lowest_empty_state_shares": {"O": 0.54, "Si": 0.03, "Hf": 0.12, "Ca": 0.1, "Ba": 0.21}, "threshold_shift_V": -1.106, "largest_force_left_eV_per_angstrom": 0.054, "dopants": {"Ba": {"effective_coordination_number": 5.08, "oxygen_bond_angstrom": 2.693, "share_of_its_oxygens_on_Si": 0.74, "share_of_its_oxygens_on_Hf": 0.26}, "Ca": {"effective_coordination_number": 4.91, "oxygen_bond_angstrom": 2.34, "share_of_its_oxygens_on_Si": 0.53, "share_of_its_oxygens_on_Hf": 0.53}}, "Si_O_Si_bridges": 43, "oxygens_on_one_Si": 10, "O_O_bonds": 0}, "structure_from_the_learned_potentials": {"cell_angstrom": [10.5, 10.5, 29.0], "elements": "O O O O O Si Si O O O O O O O Si O O Si O O O Si Si Si Si O O Si O O O Si O Si O O O O O O O Si O O O Si O Si O O Si Si O O Si O Si O O Si Si O O O Si O Si O O Si O Si O O O O Hf Hf O Hf Hf O O O O O O O O Hf O O Hf Hf O Hf O Hf Hf O O O Hf O Hf Hf O Hf O Hf O O O O Hf O Hf Hf O Hf O Hf O Hf O O O O O O O O O O O O O O O Hf Hf Hf O O Ca O O Ca Ba Ba Ca O O Ca O O O Ba O Ba", "tags": "0001000011000001111000010111010011111001001001101011111011010011100111102112122122111112222121222111112112221121221212221112111222121122212121121111111111111111", "positions_angstrom": [[8.595, 2.858, 5.112], [7.49, 2.323, 7.422], [4.572, 2.184, 7.706], [3.782, 3.694, 14.541], [8.938, 7.068, 8.363], [7.246, 3.088, 6.013], [4.482, 1.883, 6.117], [7.182, 4.684, 6.295], [7.623, 2.789, 11.921], [6.601, 10.267, 11.254], [0.291, 10.341, 7.776], [3.583, 8.041, 5.66], [9.866, 8.601, 6.07], [5.073, 6.066, 6.224], [10.054, 2.414, 5.714], [8.777, 5.836, 10.428], [1.886, 5.295, 13.597], [4.694, 1.852, 9.305], [3.924, 2.905, 10.286], [5.875, 2.416, 5.433], [7.478, 7.368, 6.261], [3.532, 6.531, 6.264], [8.811, 2.454, 8.344], [3.531, 5.049, 13.69], [6.568, 6.095, 6.798], [8.373, 3.532, 9.458], [3.937, 0.478, 9.642], [10.45, 2.352, 15.266], [2.935, 6.519, 7.784], [3.454, 5.308, 9.852], [10.207, 0.818, 5.376], [3.209, 9.513, 6.247], [10.314, 0.779, 15.009], [0.742, 8.794, 11.018], [0.767, 9.473, 12.444], [0.188, 4.617, 11.706], [9.086, 1.156, 9.293], [2.65, 5.409, 5.45], [6.499, 6.269, 8.419], [6.24, 1.983, 9.741], [4.184, 0.282, 5.872], [2.167, 3.931, 5.991], [0.854, 5.529, 9.337], [8.343, 9.506, 7.889], [10.048, 2.59, 7.324], [7.766, 6.664, 9.443], [7.756, 10.357, 13.705], [9.527, 10.202, 8.786], [6.048, 4.457, 10.492], [0.786, 3.398, 5.288], [4.432, 4.379, 10.717], [0.376, 4.64, 13.328], [9.99, 9.421, 10.124], [4.685, 8.592, 10.122], [10.4, 5.794, 10.626], [2.064, 4.099, 7.625], [3.469, 9.452, 9.433], [2.111, 9.014, 10.18], [1.741, 9.798, 5.652], [7.107, 3.169, 10.477], [8.673, 8.107, 7.094], [3.147, 9.31, 7.85], [0.407, 7.211, 11.256], [4.249, 4.836, 12.253], [6.003, 8.751, 11.066], [3.262, 2.797, 5.586], [2.335, 5.307, 8.696], [7.112, 7.747, 10.456], [5.782, 8.638, 12.74], [6.355, 10.305, 12.928], [4.056, 6.302, 14.548], [0.245, 10.005, 6.186], [3.921, 2.705, 23.822], [2.2, 0.89, 18.153], [5.182, 7.889, 18.229], [1.48, 2.704, 23.882], [8.812, 0.943, 19.706], [2.629, 4.454, 23.457], [9.129, 7.953, 21.868], [1.067, 9.736, 18.685], [0.04, 6.203, 22.358], [9.17, 9.709, 23.818], [5.039, 6.144, 20.179], [2.537, 6.267, 19.937], [2.156, 4.469, 18.29], [4.998, 9.716, 20.17], [10.2, 0.914, 18.262], [9.169, 2.708, 23.82], [6.728, 2.706, 23.875], [2.628, 0.953, 23.456], [6.409, 0.956, 22.057], [4.849, 0.932, 18.193], [7.875, 4.455, 23.449], [3.63, 4.469, 19.759], [1.479, 9.702, 23.881], [0.042, 2.705, 22.352], [9.132, 0.962, 21.864], [0.983, 2.684, 18.499], [3.589, 0.975, 19.777], [7.745, 9.481, 19.537], [9.832, 5.567, 14.101], [10.144, 4.456, 18.273], [2.628, 7.952, 23.458], [4.847, 4.473, 18.078], [1.024, 6.315, 18.482], [5.29, 6.206, 22.348], [6.404, 4.456, 22.058], [7.876, 7.955, 23.45], [7.768, 6.372, 19.496], [6.248, 2.68, 18.288], [3.881, 0.956, 21.87], [10.256, 6.217, 20.215], [6.728, 6.206, 23.874], [3.922, 9.708, 23.828], [8.987, 7.937, 19.813], [3.88, 7.96, 21.871], [3.715, 7.945, 19.728], [7.878, 0.956, 23.448], [1.157, 0.955, 22.066], [0.044, 9.703, 22.351], [7.721, 2.668, 19.935], [8.804, 4.406, 19.732], [2.26, 8.09, 18.186], [5.291, 2.705, 22.349], [4.993, 2.724, 20.126], [2.452, 2.683, 19.959], [10.232, 2.696, 20.181], [1.155, 4.456, 22.071], [1.481, 6.203, 23.888], [3.924, 6.206, 23.824], [10.248, 9.73, 20.264], [6.729, 9.706, 23.876], [6.244, 9.626, 16.339], [2.474, 9.718, 20.108], [9.126, 4.462, 21.865], [3.877, 4.46, 21.868], [9.17, 6.205, 23.829], [6.122, 2.413, 16.306], [1.157, 7.95, 22.069], [6.113, 9.816, 18.294], [5.29, 9.706, 22.352], [6.206, 6.025, 18.203], [7.453, 0.966, 18.133], [6.406, 7.957, 22.059], [5.765, 7.769, 15.108], [7.473, 4.33, 18.106], [8.962, 2.952, 15.565], [7.947, 0.744, 15.86], [6.508, 3.536, 14.114], [3.92, 1.256, 15.644], [2.553, 4.728, 16.179], [0.874, 6.181, 16.499], [6.932, 6.359, 16.386], [9.076, 5.123, 16.321], [5.281, 0.796, 13.544], [10.199, 8.077, 18.237], [1.092, 2.836, 16.35], [0.714, 7.818, 14.488], [0.417, 3.074, 13.799], [9.606, 1.022, 12.33]]}, "structure_after_r2SCAN": {"cell_angstrom": [10.5, 10.5, 29.0], "elements": "O O O O O Si Si O O O O O O O Si O O Si O O O Si Si Si Si O O Si O O O Si O Si O O O O O O O Si O O O Si O Si O O Si Si O O Si O Si O O Si Si O O O Si O Si O O Si O Si O O O O Hf Hf O Hf Hf O O O O O O O O Hf O O Hf Hf O Hf O Hf Hf O O O Hf O Hf Hf O Hf O Hf O O O O Hf O Hf Hf O Hf O Hf O Hf O O O O O O O O O O O O O O O Hf Hf Hf O O Ca O O Ca Ba Ba Ca O O Ca O O O Ba O Ba", "tags": "0001000011000001111000010111010011111001001001101011111011010011100111102112122122111112222121222111112112221121221212221112111222121122212121121111111111111111", "positions_angstrom": [[8.595, 2.858, 5.112], [7.49, 2.323, 7.422], [4.572, 2.184, 7.706], [3.638, 3.643, 14.498], [8.938, 7.068, 8.363], [7.246, 3.088, 6.013], [4.482, 1.883, 6.117], [7.182, 4.684, 6.295], [7.592, 2.758, 11.911], [6.537, 10.222, 11.2], [0.291, 10.341, 7.776], [3.583, 8.041, 5.66], [9.866, 8.601, 6.07], [5.073, 6.066, 6.224], [10.054, 2.414, 5.714], [8.757, 5.819, 10.406], [1.709, 5.148, 13.529], [4.675, 1.831, 9.302], [3.892, 2.881, 10.273], [5.875, 2.416, 5.433], [7.478, 7.368, 6.261], [3.532, 6.531, 6.264], [8.811, 2.454, 8.344], [3.358, 4.984, 13.649], [6.568, 6.095, 6.798], [8.349, 3.529, 9.451], [3.926, 0.454, 9.647], [10.24, 2.227, 15.157], [2.935, 6.519, 7.784], [3.448, 5.293, 9.845], [10.207, 0.818, 5.376], [3.209, 9.513, 6.247], [10.102, 0.655, 14.916], [0.729, 8.75, 11.017], [0.733, 9.414, 12.447], [0.127, 4.513, 11.594], [9.078, 1.151, 9.287], [2.65, 5.409, 5.45], [6.499, 6.269, 8.419], [6.222, 1.97, 9.731], [4.184, 0.282, 5.872], [2.167, 3.931, 5.991], [0.847, 5.545, 9.303], [8.343, 9.506, 7.889], [10.048, 2.59, 7.324], [7.76, 6.662, 9.438], [7.59, 10.272, 13.669], [9.527, 10.202, 8.786], [6.014, 4.434, 10.51], [0.786, 3.398, 5.288], [4.399, 4.349, 10.72], [0.208, 4.497, 13.223], [9.987, 9.397, 10.11], [4.669, 8.536, 10.033], [10.378, 5.758, 10.59], [2.064, 4.099, 7.625], [3.448, 9.432, 9.428], [2.098, 8.98, 10.179], [1.741, 9.798, 5.652], [7.085, 3.154, 10.472], [8.673, 8.107, 7.094], [3.147, 9.31, 7.85], [0.385, 7.163, 11.25], [4.162, 4.788, 12.247], [5.95, 8.708, 11.014], [3.262, 2.797, 5.586], [2.335, 5.307, 8.696], [7.099, 7.723, 10.46], [5.637, 8.6, 12.662], [6.214, 10.26, 12.863], [3.782, 6.296, 14.47], [0.245, 10.005, 6.186], [3.597, 2.541, 23.675], [1.9, 0.724, 18.02], [4.9, 7.73, 18.06], [1.155, 2.54, 23.736], [8.516, 0.783, 19.568], [2.304, 4.29, 23.31], [8.805, 7.789, 21.721], [0.772, 9.573, 18.548], [-0.284, 6.039, 22.211], [8.845, 9.544, 23.672], [4.739, 5.98, 20.015], [2.236, 6.126, 19.805], [1.854, 4.312, 18.194], [4.693, 9.557, 20.009], [9.892, 0.757, 18.116], [8.845, 2.544, 23.674], [6.403, 2.542, 23.728], [2.303, 0.789, 23.309], [6.084, 0.792, 21.91], [4.552, 0.79, 18.044], [7.55, 4.291, 23.303], [3.337, 4.31, 19.62], [1.155, 9.538, 23.734], [-0.282, 2.541, 22.205], [8.807, 0.798, 21.718], [0.69, 2.52, 18.381], [3.283, 0.811, 19.63], [7.443, 9.308, 19.377], [9.64, 5.424, 13.956], [9.849, 4.294, 18.134], [2.304, 7.788, 23.311], [4.536, 4.313, 17.914], [0.731, 6.154, 18.372], [4.966, 6.042, 22.201], [6.08, 4.292, 21.912], [7.551, 7.79, 23.303], [7.466, 6.227, 19.324], [5.956, 2.526, 18.17], [3.557, 0.792, 21.724], [9.945, 6.053, 20.071], [6.404, 6.042, 23.727], [3.597, 9.544, 23.681], [8.684, 7.78, 19.672], [3.555, 7.796, 21.724], [3.425, 7.787, 19.57], [7.554, 0.792, 23.301], [0.832, 0.79, 21.92], [-0.281, 9.539, 22.205], [7.416, 2.512, 19.795], [8.502, 4.254, 19.585], [1.981, 7.94, 18.024], [4.966, 2.541, 22.202], [4.685, 2.568, 19.982], [2.147, 2.513, 19.832], [9.918, 2.534, 20.037], [0.83, 4.292, 21.924], [1.157, 6.039, 23.742], [3.6, 6.042, 23.678], [9.939, 9.566, 20.114], [6.405, 9.542, 23.729], [5.944, 9.534, 16.192], [2.167, 9.546, 19.968], [8.802, 4.297, 21.719], [3.553, 4.295, 21.721], [8.845, 6.041, 23.683], [5.897, 2.268, 16.18], [0.832, 7.786, 21.922], [5.812, 9.672, 18.151], [4.966, 9.542, 22.206], [5.912, 5.857, 18.038], [7.15, 0.809, 18.018], [6.082, 7.792, 21.912], [5.539, 7.669, 15.011], [7.172, 4.177, 17.97], [8.76, 2.842, 15.447], [7.719, 0.658, 15.786], [6.353, 3.498, 14.063], [3.727, 1.117, 15.484], [2.316, 4.568, 16.106], [0.61, 5.999, 16.383], [6.668, 6.187, 16.222], [8.847, 5.009, 16.188], [5.138, 0.786, 13.396], [9.909, 7.905, 18.095], [0.869, 2.702, 16.243], [0.583, 7.622, 14.397], [0.231, 2.932, 13.689], [9.459, 0.87, 12.284]]}, "run_times": ["melt and quench of 2 cells with the learned potential PET-MAD, 64 runs (160 atoms): 1,966 to 6,242 s each on 4 vCPUs (AMD EPYC, Intel Xeon).", "r²SCAN relaxation, 128 runs (160 atoms): 118 to 1,112 s each on 16 vCPUs (AMD EPYC, Intel Xeon).", "HSE06 single point, 4 runs (160 atoms): 519 to 1,405 s each on 16 vCPUs (AMD EPYC, Intel Xeon)."]}